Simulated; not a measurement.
{"formula": "Ba2Cu2O3", "space_group": "C2/m", "property": "surface energy and band edges", "of": {"face": "(0 0 1)", "termination": "O, with Ba at 0.63 Å beneath it as cut"}, "method": {"name": "r²SCAN on a slab, with HSE06 for the band edges that are marked so", "program": "dft", "known_error": "In our tests on ten faces, ionisation energies were on average 0.4 eV off in HSE06 and 0.8 in r²SCAN, and up to 1.1 and 1.7 too low (MgO), and seven faces' affinities 0.3 and 0.4 eV off on average, and up to 0.9 and 1.2; the surface energy is untested."}, "notes": ["The band edges are the crystal's own, and leave out the face's states in the gap.", "The cut breaks 14.7 Ba–O (2.60 Å) bonds per nm², for the two new faces together.", "The slab is bare and stoichiometric. A learned potential (PET-OMat) chose its cut and starting positions, from which r²SCAN relaxed it, with its middle held. A reconstruction may have been missed.", "The remaining notes are on the crystal's structure and ground state.", "r²SCAN binds monovalent Cu in oxides too weakly against divalent Cu and the metal, by about 0.1 eV for each Cu atom in our test against measurement. So it makes Cu₂O unstable against CuO and Cu, though the real one is stable.", "r²SCAN puts Cu's and Ag's filled d levels too high, so such a compound's gap is typically 0.8 to 1.5 eV too narrow, and can close."], "caution": "Some of these results are doubtful; see the notes after them.", "values": {"surface_energy_J_per_m2": 0.57, "ionisation_energy_eV": 1.28, "electron_affinity_eV": -0.89, "ionisation_energy_hse06_eV": 1.93, "electron_affinity_hse06_eV": -1.59, "gap_at_face_eV": 0.53, "empty_surface_states_below_conduction_bottom_eV": 1.64, "tensile_surface_stress_averaged_over_directions_N_per_m": -0.6, "outer_atoms_move_out_from_slab_middle_A": {"O": -1.93}}, "structure": {"cell": {"a": 13.34, "b": 4.073, "c": 5.584, "beta": 103.07}, "sites": [["Ba", "4i", 0.3659, 0, 0.7061], ["Cu", "4i", 0.0839, 0, 0.7866], ["O", "2a", 0, 0, 0], ["O", "4i", 0.17, 0, 0.59]], "relaxed_in": "r²SCAN", "starting_structure": "a calculated one from the Alexandria database", "slab": {"atoms": 28, "thickness_A": 21.8, "surface_cell": {"a": 4.07, "b": 6.97, "gamma": 73.0}}}, "ground_state": {"method": "r²SCAN", "program": "dft", "energy_above_hull_meV_per_atom": 41, "magnetic_order": "none"}, "notes_on_the_results": {"notes": ["The ionisation energy lies outside the usual range, so it may be wrong.", "Relaxing moves O atoms by up to 2.2 Å, so the values are of a face that has rearranged, and may no longer end as it was cut.", "The lowest of the face's empty states lies only 0.75 eV under the vacuum level, and so may reach well outside the face."]}, "run_times": {"this_property": ["The learned potential PET-OMat, first guess at the structure, which DFT may not use (7 atoms): 10 s on 4 vCPUs (Intel Xeon).", "The learned potential PET-OMat, screening and relaxations of candidate slabs, 3 runs (at most 128 atoms): from 31 s (1 face) to 4.9 min (14 faces) on 16 vCPUs, summing to 6.8 min.", "r²SCAN relaxation in a fixed cell, 5 runs (cell with vacuum): from 10 s (21 atoms, 12 k-points, 2 steps) to 39 s (28 atoms, 36 k-points, 8 steps) on 16 vCPUs (AMD EPYC), summing to 2.0 min.", "r²SCAN relaxation in a fixed cell (14 atoms, 12 k-points, cell with vacuum, 5 steps): 26 s on 4 vCPUs (AMD EPYC).", "r²SCAN single point, 4 runs (cell with vacuum): from 13 s (21 atoms, 49 k-points) to 21 s (28 atoms, 49 k-points) on 16 vCPUs (AMD EPYC), summing to 66 s.", "r²SCAN single point, 8 runs: from 5 s (7 atoms, 72 k-points) to 23 s (21 atoms, 20 k-points, cell with vacuum) on 4 vCPUs (AMD EPYC), summing to 1.9 min.", "r²SCAN single point with band energies, 3 runs (cell with vacuum): from 20 s (21 atoms, 20 k-points, bands at 33 k-points) to 57 s (28 atoms, 49 k-points, bands at 32 k-points) on 16 vCPUs (AMD EPYC), summing to 1.9 min.", "r²SCAN single point with band energies, 2 runs (7 atoms, bands at 1 k-point): 8 s (60 k-points) and 10 s (72 k-points) on 4 vCPUs (AMD EPYC).", "HSE06 single point with band energies (7 atoms, 72 k-points, bands at 5 k-points): 14 s on 16 vCPUs (AMD EPYC).", "HSE06 single point, 3 runs (cell with vacuum): from 17 s (14 atoms, 9 k-points) to 47 s (21 atoms, 16 k-points) on 16 vCPUs (AMD EPYC), summing to 94 s.", "Together these used 3.8 vCPU-hours.", "These runs were for 3 cuts of its faces together."]}}